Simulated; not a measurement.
{"formula": "BaMn2Al9", "space_group": "P6/mmm", "property": "optical response and colour of a metal", "method": {"name": "r²SCAN", "program": "dft", "known_error": "In our tests on 21 metals, its reflectance near 633 nm missed the measured one by 4 percentage points in the median, but by 19 to 28 in copper, TiN and AuAl₂, and in an earlier test by 38 in VN."}, "notes": ["The spectrum is that of independent particles, without local fields or spin–orbit coupling. The free electrons' damping isn't calculated, but taken as 0.1 eV. The transitions between bands are smeared by 0.1 eV, and their lifetimes, which would smooth peaks and dips, are left out.", "A reflectance is a flat surface's at normal incidence, and the colour is that of its mirror reflection in daylight. They and ε are means over polarisations. The film is free-standing and has that mean ε, and the sunlight is AM1.5G. The sphere is far smaller than the wavelength, and a value for a range is a mean over photon energy. The dip is the lowest clear local minimum from 390 to 750 nm, and its place is only rough.", "These are the figures of the magnetic order that is given, and can change much with that order. The plasma energy and colour can be far off if the moments are false.", "The lowest plasmon is taken as the first energy at which ε₁ rises through zero with an ε₂ under 2, or under 5 if that zero is sharp. The strongest peak of energy loss can lie far higher. Over 8 eV ε₁ often grazes zero, so the plasmon can be many eV wide, and another zero could have counted. Its energy hasn't been tested against measurement.", "The remaining notes are on the crystal's structure and ground state.", "r²SCAN can give a metal moments that are too large, or that the real one lacks, and can choose the wrong order."], "structure": {"cell": {"a": 8.122, "c": 3.941}, "sites": [["Ba", "1a", 0, 0, 0], ["Mn", "2c", "1/3", "2/3", 0], ["Al", "3f", 0.5, 0, 0], ["Al", "6m", 0.216, 0.432, 0.5]], "relaxed_in": "r²SCAN", "starting_structure": "a calculated one from the Alexandria database"}, "values": {"unscreened_plasma_energy_of_free_electrons_eV": 3.51, "least_unscreened_plasma_energy_over_polarisations_eV": 3.23, "polarisation_of_plasmon_and_onset": "along c", "lowest_plasmon_eV": 13.46, "interband_onset_eV": null, "reflectance_percent": {"450 nm": 52, "550 nm": 54, "633 nm": 56, "650 nm": 56}, "permittivity_at_633_nm": {"ε1": 3.9, "ε2": 28}, "dip_in_reflectance": {"wavelength_nm": 410, "reflectance_percent": 51}, "interband_ε2": {"0.5 eV": 31, "0.75 eV": 22, "1 eV": 20, "1.25 eV": 18, "1.5 eV": 22, "2 eV": 27, "3 eV": 17, "5 eV": 8.0}, "colour_CIELAB": {"L*": 79, "a*": 0, "b*": 3, "C*": 3}, "sunlight_absorbed_by_an_opaque_piece_percent": 46, "daylight_through_a_10_nm_film_percent": 20, "width_of_hyperbolic_range_eV": 0.0, "absorption_of_a_small_sphere_in_water_um2_per_um3": {"400 to 700 nm": 12, "700 to 1350 nm": 4.7}, "mean_interband_ε2_from_800_to_2500_nm": 21}, "ground_state": {"method": "r²SCAN", "program": "dft", "energy_above_hull_meV_per_atom": 38, "magnetic_order": "ferromagnetic"}, "notes_on_the_results": {"notes": ["The free electrons' plasma energy is 3.51 eV (3.2 across c and 4.0 along c). The plasmon is given for light polarised along c, where the crystal conducts best. That polarisation's ε₁ first rises through zero at 1.12 eV, but with an ε₂ of 13 that is too damped to count as a plasmon. The lowest zero that is sharp, or has little loss, is the plasmon at 13.46 eV.", "Up to 8 eV, the mean ε₂ of the transitions between bands has a local peak of 29 at 1.8 eV. For light polarised along c, the ε₂ of the transitions between bands is already over 1 at 0.3 eV, the lowest energy that is looked at, so no onset is given. A clear window, in which it stays under 1 just above the plasmon, is looked for only where the plasmon lies under 5 eV.", "At 633 nm, by axis, ε is 0.29 + 34i across c and 11 + 16i along c. Depending on the polarisation, it reflects 62% across c and 45% along c, a contrast of 17 points.", "The absorption of a small sphere of it in water has no strong, clear peak between 0.5 and 5 eV, but rises to 63 μm² per μm³ by 5 eV. The sphere's plasmon needs ε₁ near −3.5 and a small ε₂.", "From 1.97 eV to 3.46 eV, ε₁ is negative for one polarisation and positive for another, and that is the widest of several such stretches. But to count as hyperbolic it has to be larger in size than ε₂ in both, and no such range is 0.05 eV wide. Within that stretch it comes nearest at 3.26 eV, where ε is −2.3 + 16i across c and 2.9 + 21i along c."]}, "run_times": {"this_property": ["r²SCAN single point with independent-particle optics (12 atoms, 468 k-points, 117 bands, k·p interpolation between the k-points, spin-polarised): 49 s on 16 vCPUs (AMD EPYC)."]}}